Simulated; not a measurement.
{"material": "amorphous Ti₀.₇Al₀.₃O₁.₈₅ on Si", "family": "amorphous insulators on silicon, germanium and other cubic channels", "design": {"channel": "Si", "host": "Ti", "guest": "Al", "share": 0.3, "nitrogen": 0}, "what": "one cell of amorphous Ti₀.₇Al₀.₃O₁.₈₅", "formula": "Al12Ti28O74", "method": "Quenched from the melt with the learned potential PET-MAD, which also gave the vibrations, and relaxed with its cell in r²SCAN (our DFT code). The gap with vibrations is from one snapshot, so its difference from the gap at rest is noisy. A gap is at Γ. It passes over one filled level for every 20 anions, and up to as many empty ones that are spread over fewer than ten atoms. The number of empty levels that are passed over is 4 in r²SCAN, 3 in HSE06, and in dielectric-dependent PBE0 3 at rest and 4 in the snapshot. So those four gaps may not all end on the same level. With 3 empty levels passed over in each, and the same filled ones, the gaps would be 3.73, 5.01, 6.02 and 5.76 eV. Our DFT code is version 0.2.0, and VASP is version 6.6.1, in our patched build r10. PET-MAD gives forces in two ways, as the gradient of its energy and by a quicker direct prediction, which needn't agree with it. This cell was quenched with the gradient, and the glasses in the method's own check against measurements with the direct forces. The optical permittivity is from r²SCAN in VASP.", "check_against_measurements": {"summary": "This method failed its check, against internal photoemission from one group on 12 channels and photoemission from seven groups on silicon. Between channels, a change in the insulator's conduction edge over the channel's valence edge was 0.68 eV off (root mean square), where 0.5 was allowed and predicting no change gives 0.70. A change of insulator was 0.69 eV off for electrons, against 0.64, and 0.87 for holes, against 0.92. Without silica, both were about twice as far off as predicting no change. Against internal photoemission, the conduction edges of insulators other than silica lay 0.5 eV too low on silicon, on average, and 0.5 eV too high on germanium. Barriers for holes were 0.7 eV too high on average, and Al₂O₃'s and HfO₂'s on silicon 0.9 to 2.3 eV too high. Nine of the alloy channels weren't compared, SiGe among them. The channel's gap, which the barrier for electrons subtracts, is unchecked, as are the density, the permittivity and the bonds.", "properties": {}}, "caveats": ["By our own rule, a cell is partly crystallised if its cations' strongest Bragg peak is over half a perfect crystal's. Glassy ones have 0.15 to 0.4 of it, and some lie between.", "The hybrid's gaps of these glasses can miss those of real films by about 2 eV either way. Silica's is 9.9 eV against a measured 8.9 (Afanas'ev and Stesmans, 2000)."], "quench_ps": 13.8, "partly_crystallised": false, "density_g_cm3": 2.856, "optical_permittivity_zz": 3.649, "gap_ev": {"r2scan": 3.771, "hse06": 5.006, "dielectric_dependent_pbe0": 6.024, "dielectric_dependent_pbe0_with_vibrations": 5.781}, "cations": {"Al": {"anions_around": 4.25, "median_bond_angstrom": 1.777}, "Ti": {"anions_around": 4.857, "median_bond_angstrom": 1.863}}, "largest_force_left_ev_angstrom": 0.025, "structure_from_learned_potential": {"lattice_angstrom": [[11.935, 0.0, 0.0], [0.0, 11.935, 0.0], [0.0, 0.0, 11.935]], "sites_fractional": [["Ti", 0.9228, 0.7065, 0.0431], ["Al", 0.2624, 0.4767, 0.4095], ["Al", 0.5656, 0.5417, 0.0332], ["Al", 0.7638, 0.0973, 0.6956], ["Ti", 0.3636, 0.589, 0.8668], ["O", 0.4968, 0.6079, 0.9233], ["O", 0.4577, 0.1657, 0.3476], ["O", 0.7993, 0.042, 0.0378], ["Ti", 0.2109, 0.0415, 0.8421], ["O", 0.2401, 0.179, 0.9097], ["O", 0.5466, 0.3839, 0.0076], ["O", 0.4285, 0.1694, 0.0574], ["Ti", 0.607, 0.8446, 0.6224], ["O", 0.8854, 0.2558, 0.4188], ["O", 0.5768, 0.5166, 0.349], ["O", 0.6607, 0.9146, 0.1777], ["O", 0.9073, 0.7688, 0.1756], ["O", 0.7031, 0.213, 0.6165], ["O", 0.4752, 0.5349, 0.1567], ["Al", 0.8477, 0.494, 0.9732], ["O", 0.5489, 0.7053, 0.5832], ["Ti", 0.7661, 0.1825, 0.4717], ["Al", 0.6938, 0.4304, 0.3894], ["Ti", 0.6642, 0.8187, 0.0616], ["O", 0.6209, 0.1307, 0.1728], ["O", 0.1128, 0.6847, 0.5305], ["Ti", 0.8317, 0.1813, 0.9597], ["O", 0.1898, 0.5986, 0.3326], ["O", 0.5171, 0.9415, 0.3584], ["Al", 0.9424, 0.8719, 0.2701], ["O", 0.8256, 0.1427, 0.8181], ["Ti", 0.742, 0.8733, 0.8414], ["Ti", 0.156, 0.0096, 0.3128], ["O", 0.0207, 0.8922, 0.6286], ["O", 0.6551, 0.7488, 0.329], ["O", 0.6717, 0.2226, 0.979], ["O", 0.0077, 0.7904, 0.3771], ["Ti", 0.1275, 0.8424, 0.5194], ["O", 0.7896, 0.7776, 0.9823], ["Ti", 0.401, 0.034, 0.3566], ["O", 0.2089, 0.3556, 0.4888], ["Ti", 0.0538, 0.6478, 0.4004], ["O", 0.5904, 0.3143, 0.781], ["Ti", 0.6477, 0.3709, 0.6554], ["Ti", 0.8961, 0.4946, 0.5522], ["O", 0.6927, 0.8825, 0.5042], ["O", 0.9561, 0.5344, 0.4187], ["O", 0.3326, 0.4041, 0.3055], ["O", 0.9906, 0.4001, 0.6144], ["Ti", 0.8867, 0.3138, 0.2723], ["Ti", 0.3012, 0.101, 0.0792], ["O", 0.144, 0.8889, 0.8486], ["O", 0.3055, 0.0219, 0.2294], ["O", 0.3133, 0.0406, 0.7394], ["O", 0.4849, 0.9287, 0.6122], ["O", 0.164, 0.1568, 0.3406], ["Ti", 0.7575, 0.0556, 0.1786], ["O", 0.1944, 0.1958, 0.1241], ["O", 0.8216, 0.9505, 0.2988], ["O", 0.7531, 0.4422, 0.525], ["O", 0.7024, 0.7523, 0.7515], ["O", 0.226, 0.8581, 0.3673], ["O", 0.3536, 0.5612, 0.4843], ["O", 0.6891, 0.0888, 0.3775], ["O", 0.0449, 0.9705, 0.2266], ["O", 0.2385, 0.7785, 0.1433], ["O", 0.2621, 0.9756, 0.9883], ["O", 0.2766, 0.706, 0.92], ["Ti", 0.4567, 0.5818, 0.59], ["Ti", 0.7862, 0.6148, 0.7587], ["Ti", 0.4703, 0.4302, 0.2616], ["O", 0.3776, 0.5957, 0.716], ["O", 0.7244, 0.4726, 0.7491], ["O", 0.1119, 0.1882, 0.5725], ["O", 0.6173, 0.889, 0.9395], ["O", 0.534, 0.4454, 0.5943], ["O", 0.8899, 0.8957, 0.8278], ["Al", 0.0211, 0.9137, 0.7757], ["Ti", 0.2269, 0.3349, 0.8767], ["Ti", 0.6644, 0.3641, 0.9087], ["Ti", 0.0213, 0.0573, 0.5941], ["O", 0.6932, 0.9695, 0.7228], ["O", 0.8303, 0.3509, 0.9404], ["O", 0.7007, 0.5148, 0.9764], ["O", 0.8833, 0.5979, 0.869], ["O", 0.325, 0.4463, 0.9043], ["O", 0.0601, 0.7556, 0.9995], ["O", 0.0145, 0.3458, 0.199], ["O", 0.1131, 0.373, 0.9689], ["O", 0.7882, 0.4267, 0.279], ["O", 0.3175, 0.0774, 0.4951], ["Ti", 0.1977, 0.8121, 0.9854], ["Al", 0.3483, 0.9794, 0.6117], ["Al", 0.1187, 0.3342, 0.6113], ["Ti", 0.5576, 0.6585, 0.2628], ["O", 0.1907, 0.3469, 0.7343], ["O", 0.9782, 0.1832, 0.0064], ["O", 0.9182, 0.5608, 0.0795], ["O", 0.2494, 0.8722, 0.5928], ["O", 0.6544, 0.2889, 0.4079], ["O", 0.0835, 0.9942, 0.4628], ["O", 0.6087, 0.6798, 0.1137], ["Al", 0.2184, 0.1987, 0.4665], ["Al", 0.5951, 0.1949, 0.3063], ["O", 0.8305, 0.1944, 0.2005], ["O", 0.549, 0.3126, 0.213], ["Al", 0.5575, 0.2389, 0.0767], ["Ti", 0.0735, 0.2742, 0.0779], ["Ti", 0.6706, 0.9022, 0.3548], ["Ti", 0.2717, 0.7383, 0.2785], ["O", 0.8721, 0.6195, 0.6357], ["O", 0.0668, 0.0581, 0.7489], ["O", 0.8691, 0.086, 0.5834], ["O", 0.4223, 0.7184, 0.2883]]}, "structure_after_r2scan": {"lattice_angstrom": [[12.082, 0.166, -0.186], [0.166, 11.245, 0.156], [-0.186, 0.156, 12.198]], "sites_fractional": [["Ti", 0.9535, 0.6762, 0.0942], ["Al", 0.254, 0.4901, 0.4142], ["Al", 0.5583, 0.5329, 0.0292], ["Al", 0.7624, 0.1249, 0.6859], ["Ti", 0.3617, 0.5906, 0.8622], ["O", 0.499, 0.5961, 0.9085], ["O", 0.4794, 0.1577, 0.3898], ["O", 0.8106, 0.01, 0.0365], ["Ti", 0.2028, 0.0385, 0.8491], ["O", 0.2097, 0.1925, 0.8862], ["O", 0.5409, 0.3674, 0.0113], ["O", 0.4335, 0.1317, 0.0673], ["Ti", 0.6024, 0.8627, 0.603], ["O", 0.8939, 0.2344, 0.3869], ["O", 0.571, 0.5102, 0.3277], ["O", 0.6579, 0.9064, 0.1676], ["O", 0.9874, 0.7261, 0.2358], ["O", 0.7182, 0.2472, 0.601], ["O", 0.4622, 0.5338, 0.1444], ["Al", 0.8424, 0.4884, 0.9672], ["O", 0.529, 0.7268, 0.5834], ["Ti", 0.7781, 0.1845, 0.4612], ["Al", 0.7021, 0.4403, 0.3638], ["Ti", 0.6837, 0.8094, 0.0581], ["O", 0.6319, 0.1258, 0.1837], ["O", 0.1205, 0.6637, 0.5178], ["Ti", 0.8377, 0.1589, 0.9663], ["O", 0.1792, 0.5985, 0.3235], ["O", 0.5317, 0.9297, 0.3492], ["Al", 0.9621, 0.8714, 0.2883], ["O", 0.8081, 0.0953, 0.8231], ["Ti", 0.7393, 0.9181, 0.8128], ["Ti", 0.162, 0.0203, 0.3356], ["O", 0.0276, 0.8844, 0.6388], ["O", 0.6628, 0.7273, 0.3168], ["O", 0.668, 0.1948, 0.9831], ["O", 0.9934, 0.8109, 0.4198], ["Ti", 0.128, 0.8263, 0.5314], ["O", 0.8248, 0.7596, 0.0612], ["Ti", 0.4207, 0.0225, 0.4031], ["O", 0.1921, 0.376, 0.4962], ["Ti", 0.0375, 0.656, 0.3885], ["O", 0.6366, 0.3456, 0.7752], ["Ti", 0.6646, 0.4106, 0.6386], ["Ti", 0.8749, 0.529, 0.5603], ["O", 0.6993, 0.8614, 0.497], ["O", 0.9315, 0.5578, 0.4221], ["O", 0.3299, 0.4062, 0.3229], ["O", 0.9606, 0.4071, 0.6033], ["Ti", 0.8885, 0.3052, 0.247], ["Ti", 0.3127, 0.0689, 0.114], ["O", 0.1259, 0.8844, 0.8704], ["O", 0.3159, 0.0209, 0.2711], ["O", 0.3046, 0.0267, 0.7497], ["O", 0.4688, 0.9596, 0.5633], ["O", 0.1546, 0.1771, 0.3484], ["Ti", 0.7654, 0.0408, 0.1704], ["O", 0.2092, 0.1843, 0.1165], ["O", 0.828, 0.9323, 0.2806], ["O", 0.7426, 0.4676, 0.4982], ["O", 0.6936, 0.786, 0.7279], ["O", 0.2155, 0.8457, 0.3809], ["O", 0.3471, 0.5829, 0.4783], ["O", 0.7027, 0.0758, 0.3846], ["O", 0.0539, 0.9788, 0.244], ["O", 0.233, 0.7927, 0.1547], ["O", 0.2582, 0.9741, 0.9986], ["O", 0.2874, 0.7089, 0.9362], ["Ti", 0.4391, 0.5996, 0.5924], ["Ti", 0.8179, 0.67, 0.7473], ["Ti", 0.4547, 0.4255, 0.2557], ["O", 0.3592, 0.6076, 0.7137], ["O", 0.754, 0.5331, 0.6875], ["O", 0.1034, 0.2022, 0.5838], ["O", 0.6517, 0.8817, 0.9235], ["O", 0.5304, 0.4636, 0.5974], ["O", 0.8811, 0.8497, 0.8106], ["Al", 0.0128, 0.9018, 0.7806], ["Ti", 0.1996, 0.3551, 0.8685], ["Ti", 0.6637, 0.3462, 0.9206], ["Ti", 0.0225, 0.0588, 0.602], ["O", 0.6713, 0.0037, 0.6897], ["O", 0.8274, 0.3331, 0.9348], ["O", 0.6974, 0.4991, 0.9845], ["O", 0.8723, 0.5962, 0.8678], ["O", 0.3171, 0.4434, 0.9026], ["O", 0.0672, 0.7249, 0.0154], ["O", 0.0214, 0.3245, 0.1873], ["O", 0.0983, 0.3826, 0.9735], ["O", 0.7945, 0.4308, 0.258], ["O", 0.3, 0.0914, 0.5058], ["Ti", 0.1948, 0.8054, 0.0003], ["Al", 0.3341, 0.9843, 0.6165], ["Al", 0.0976, 0.3589, 0.61], ["Ti", 0.5485, 0.6586, 0.2451], ["O", 0.1562, 0.3956, 0.7331], ["O", 0.9851, 0.16, 0.9937], ["O", 0.9232, 0.5248, 0.0804], ["O", 0.255, 0.8587, 0.5992], ["O", 0.6702, 0.2905, 0.3855], ["O", 0.0912, 0.0013, 0.4788], ["O", 0.6016, 0.677, 0.0989], ["Al", 0.2025, 0.2135, 0.4769], ["Al", 0.5965, 0.183, 0.3121], ["O", 0.8341, 0.192, 0.1571], ["O", 0.5181, 0.2905, 0.2152], ["Al", 0.5526, 0.2199, 0.0817], ["Ti", 0.0799, 0.259, 0.0676], ["Ti", 0.677, 0.8848, 0.3481], ["Ti", 0.2665, 0.7358, 0.2868], ["O", 0.911, 0.6642, 0.6372], ["O", 0.055, 0.0564, 0.7561], ["O", 0.87, 0.0939, 0.5871], ["O", 0.4195, 0.7196, 0.2857]]}, "run_times": ["r²SCAN and HSE06 on the channel's crystal in our DFT code (8 atoms): 26 s on 16 vCPUs (Intel Xeon).", "melt and quench of the insulator on the channel with PET-MAD, 10 runs (218 atoms): 627 to 1,210 s each on 16 vCPUs (AMD EPYC, Intel Xeon).", "r²SCAN relaxation of the stack in our DFT code, 10 runs (218 atoms): 109 to 394 s each on 16 vCPUs (AMD EPYC, Intel Xeon).", "melt, quench and vibrations of the glass with PET-MAD, on its energy's gradient, 6 runs (114 atoms): 4,438 to 4,756 s each on 4 vCPUs (AMD EPYC).", "r²SCAN relaxation of the glass in our DFT code, 6 runs (114 atoms): 216 to 550 s each on 16 vCPUs (AMD EPYC, Intel Xeon).", "levels of the glass in our DFT code, once with HSE06 and twice with dielectric-dependent PBE0, 6 runs (114 atoms): 362 to 529 s each on 16 vCPUs (AMD EPYC, Intel Xeon)."]}